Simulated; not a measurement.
{"formula": "PbMn2SnO8", "space_group": "Cmmm", "property": "band gap", "method": {"name": "HSE06, without phonons or spin–orbit coupling, but for the values that name the coupling", "program": "dft", "known_error": "In our tests on 44 magnetic insulators of 3d metals, HSE06 missed the measured gap, mostly an edge of absorption, by 0.7 eV on average, and was usually too wide."}, "notes": ["Whether the gap is direct is judged in the zone of the magnetic cell, which is twice as large as the crystal's primitive cell and folds its bands.", "That is with the moments along c, and is only an estimate, since a magnet's band edges may be other states in the two methods.", "The remaining notes are on the crystal's structure and ground state.", "r²SCAN+U can choose the wrong magnetic order, or give one to a crystal that really has none."], "values": {"band_gap_eV": 1.83, "gap_type": "indirect", "least_direct_gap_eV": 2.03, "band_gap_with_spin_orbit_eV": 1.84, "sizes_of_the_largest_moments_within_atomic_spheres_μB": {"Mn": 2.69}}, "structure": {"cell": {"a": 6.503, "b": 6.615, "c": 6.215}, "sites": [["Pb", "2a", 0, 0, 0], ["Mn", "4l", 0, 0.5, 0.2541], ["Sn", "2d", 0, 0, 0.5], ["O", "4i", 0, 0.3263, 0], ["O", "4j", 0, 0.3183, 0.5], ["O", "8o", 0.2103, 0, 0.2603]], "relaxed_in": "r²SCAN+U (U = 1.7 eV on Mn)", "starting_structure": "a calculated one from the Open Quantum Materials Database"}, "ground_state": {"method": "r²SCAN+U", "program": "dft", "energy_above_hull_meV_per_atom": 97, "band_gap_eV": 0.74, "band_gap_with_spin_orbit_eV": 0.75, "magnetic_order": "antiferromagnetic"}, "notes_on_the_results": {"notes": ["The gap with spin–orbit coupling is HSE06's, plus the 0.01 eV that the coupling adds to the gap in r²SCAN+U on this structure."]}, "run_times": {"this_property": ["HSE06 single point with band energies (24 atoms, 30 k-points, bands at 4 k-points, spin-polarised): 55 s on 16 vCPUs (Intel Xeon)."]}}